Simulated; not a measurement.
{"formula": "Sc2MnGe2", "space_group": "P4/mbm", "property": "magnetic ground state among collinear orders", "method": {"name": "r²SCAN", "program": "dft", "known_error": "On metals of V to Ni other than oxides and halides in our tests, it told rightly whether a magnet has a net moment or is an antiferromagnet in 82 of 96, made strong magnets' net moments 14% too large on average, and gave moments to 13 of 22 that have no magnetic order. Its competing phases and elements may have used any of our builds. Put on one zero, their energies agreed within 0.13 meV per atom in nine of ten, but about one magnetic run in fifty ended in another state."}, "notes": ["The moments are spins alone, and a site's is that within a sphere whose radius is about 0.4 of its atom's shortest bond.", "Plain r²SCAN's moments in the antiferromagnetic metals that we tested were about right where the measured ones are large, but 1 to 2 μB too high where those are about 2 μB or less. Plain r²SCAN also gives moments, small or large, to many metals that have no magnetic order."], "caution": "Some of these results are doubtful; see the notes after them.", "values": {"magnetic_order": "antiferromagnetic", "kind_of_order_is_decided_in_this_method": true, "net_moment_μB_per_formula_unit": 0.0, "site_moments_μB": {"Mn": [3.73, -3.73]}, "list_of_orders": [{"order": "the ground state's order (spins opposed in none of the Mn–Mn pairs at 4.03 Å, all at 4.76 Å and none at 6.74 Å)", "energy_meV_per_magnetic_atom": -43}, {"order": "spins opposed in none of the Mn–Mn pairs at 4.03 Å, half at 4.76 Å and half at 6.74 Å", "energy_meV_per_magnetic_atom": -34}, {"order": "spins opposed in none of the Mn–Mn pairs at 4.03 Å, half at 4.76 Å and all at 6.74 Å", "energy_meV_per_magnetic_atom": -15.0}, {"order": "parallel spins", "energy_meV_per_magnetic_atom": 0}, {"order": "spins opposed in all of the Mn–Mn pairs at 4.03 Å, all at 4.76 Å and none at 6.74 Å", "energy_meV_per_magnetic_atom": 23}]}, "structure": {"cell": {"a": 6.706, "c": 4.038}, "sites": [["Sc", "4g", 0.1718, 0.6718, 0], ["Mn", "2b", 0, 0, 0.5], ["Ge", "4h", 0.3654, 0.8654, 0.5]], "relaxed_in": "r²SCAN", "starting_structure": "a calculated one from the Alexandria database"}, "ground_state": {"method": "r²SCAN", "program": "dft", "energy_above_hull_meV_per_atom": 25}, "notes_on_the_results": {"notes": ["By their coarse meshes of k-points, the list's energies can be several meV off.", "Spins are parallel out to 4.04 Å, and opposed in all of the Mn–Mn pairs at 4.74 Å and in all at 6.23 Å. The spins form alternating (100) layers, 3.4 Å apart.", "This is the lowest state found from eight collinear starts. The list's distances and energies, per Mn, are from rougher runs with fewer k-points, on the structure relaxed from parallel spins. With the two compared states relaxed and with the full k-points, this state lies 42 meV per Mn below parallel spins. The list leaves out further states, from +43 up."]}}